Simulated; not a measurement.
{"formula": "AgCuAl2O4", "space_group": "P-6m2", "property": "point defect", "of": {"defect": "Er on Ag's site"}, "method": {"name": "r²SCAN supercell at one k-point, searched from several starting structures in PBEsol, corrected for its size, and set against HSE06's band edges, with the 4f electrons of Er held in the core, as many as Er³⁺ has", "program": "VASP 6.6.1, with our DFT code for the band edges and the permittivity, and pydefect 0.10.1 for the correction", "known_error": "This sort of defect wasn't checked systematically, but donors' levels deeper than 0.1 eV were 0.4 eV from measured ones on average, and anion vacancies' 0.6 eV; any level at which the 4f shell of Er gains or loses an electron is missing, and so is any charge that needs one; formation energies were 0.5 eV off for Schottky and Frenkel pairs, nearly all in halides, and a like calculation of neutral oxygen vacancies was 0.8 eV off."}, "notes": ["Charges from +2 to 0 were calculated, in a supercell of 96 atoms whose images lie 9.9 Å apart. There, at one mean-value k-point, away from Γ, VASP relaxed seven defect structures with PBEsol, and then, with r²SCAN, the best at each charge that the defect held. A relaxation stops, often at its first step in the second functional, once it is predicted to gain under 4 meV more in the first or 8 meV in the second, and that gain is counted. One that runs out of steps may have up to 50 meV left. The size correction (after Kumagai and Oba) uses a static permittivity of 7.4 to 10.7 by axis.", "O₂ is taken as no richer than at 1000 K and 1 bar, and all else is at 0 K.", "Only the nearest neighbours are listed, so longer bonds may be left out.", "The remaining notes are on the crystal's structure and ground state.", "r²SCAN binds monovalent Cu in oxides too weakly against divalent Cu and the metal, by about 0.1 eV for each Cu atom in our test against measurement. So it makes Cu₂O unstable against CuO and Cu, though the real one is stable.", "r²SCAN puts Cu's and Ag's filled d levels too high, so such a compound's gap is typically 0.8 to 1.5 eV too narrow, and can close."], "caution": "Some of these results are doubtful; see the notes after them.", "structure": {"cell": {"a": 2.864, "c": 11.775}, "sites": [["Ag", "1a", 0, 0, 0], ["Cu", "1d", "1/3", "2/3", 0.5], ["Al", "2i", "2/3", "1/3", 0.2606], ["O", "2g", 0, 0, 0.1794], ["O", "2h", "1/3", "2/3", 0.3421]], "relaxed_in": "r²SCAN", "starting_structure": "a calculated one from the Open Quantum Materials Database"}, "values": {"host_band_gap_eV": 2.34, "stable_charges": [2, 1, 0], "further_charges_may_be_stable": true, "transition_levels": [{"charges": "+2/+1", "above_valence_band_eV": 1.1, "below_conduction_band_eV": 1.24}, {"charges": "+1/0", "above_valence_band_eV": 1.6, "below_conduction_band_eV": 0.74}], "formation_energy_with_fermi_level_at_valence_band_top_eV": {"+2": 4.08, "+1": 5.18, "0": 6.79}, "formation_energy_with_fermi_level_in_mid_gap_eV": 6.35, "growth_for_these_energies": {"favours_the_defect": "most", "chemical_potentials_from_elements_at_0_K_eV": {"Er": -8.33, "Ag": 0.0}, "in_equilibrium_with": ["the phases into which the crystal would decompose, in its place", "elemental Ag", "solid Al₂O₃ from the Materials Project", "solid CuAlO₂ from the Materials Project", "solid Er₃Al₅O₁₂ from the Materials Project"]}, "unpaired_electrons_outside_4f_shells": {"+2": 0, "+1": 1, "0": 0}, "capture_of_a_carrier": {"charge_before": 2, "captures": "electron", "zero_phonon_line_eV": 1.24, "relaxation_energy_eV": 0.28, "mean_phonon_energy_meV": 86, "huang_rhys_factor": 3.3, "classical_barrier_to_nonradiative_capture_eV": 0.82, "emission_peak_if_radiative_eV": 0.96, "emission_width_at_300_K_eV": 0.38}}, "ground_state": {"method": "r²SCAN", "program": "our DFT code", "energy_above_hull_meV_per_atom": 27, "magnetic_order": "none"}, "notes_on_the_results": {"notes": ["Aligned by the mean electrostatic potential, HSE06's valence-band top lies 0.83 eV below r²SCAN's, and its conduction-band bottom 0.20 eV above r²SCAN's, whose gap is 1.31 eV with the supercell's settings. Unless it is said below, a deep level stays put while those edges move, so its depth changes by that edge's shift.", "At a charge of +2, it has 2 O at 2.10 Å, where Ag had 2 O at 2.11 Å. At a charge of +1, with one unpaired electron, it has 2 O at 2.11 Å, where Ag had 2 O at 2.11 Å. At a charge of 0, it has 2 O at 2.13 Å, where Ag had 2 O at 2.11 Å.", "These energies put the crystal 27 meV per atom above its competing phases of other formulas, which is within the functional's error, so it is taken as level with them, which narrows the chemical potentials' range or fixes them.", "At a charge of +2 the defect can capture an electron from the conduction-band bottom, which frees 1.24 eV. The atoms then move, by 0.6 amu^½ Å in mass-weighted distance, and give 0.28 eV to phonons, so the emission peaks at 0.96 eV. Of that relaxation, 0.13 eV is the correction for the cell's size, mostly for the ions' polarisation beyond it. The motion and its forces are only those within the cell. By the forces that set off that motion, the phonons' mean energy is 86 meV, and so the Huang–Rhys factor is 3.3. That makes the band 0.37 eV wide at half its height in the cold, and 0.38 eV at 300 K. The two states' parabolas cross 0.82 eV up, which is the classical barrier to capture without light. Any error in HSE06's gap passes into these energies. Stiff modes rule the phonons' mean energy, so the Huang–Rhys factor is a lower bound. This isn't the light of a transition within Er's own d or f shells, which wasn't calculated. In our tests in GaN, this method's emission peaks were 0.15 to 0.9 eV too low.", "The 4f electrons of Er are held in the core, so any band edge, level or trapping that they would bring is left out. No run was made at a negative charge, since the search stops where PBEsol shows no level of the defect's own for more electrons, so such a state isn't ruled out."]}, "run_times": {"this_property": ["Our DFT code, r²SCAN single point (8 atoms, 128 k-points): 7 s on 4 vCPUs (AMD EPYC).", "Our DFT code, HSE06 single point with band energies (8 atoms, 300 k-points, bands at 4 k-points): 55 s on 16 vCPUs (AMD EPYC).", "Our DFT code, r²SCAN single point with band energies (8 atoms, 300 k-points, bands at 4 k-points): 6 s on 4 vCPUs (AMD EPYC).", "Our DFT code, r²SCAN DFPT Γ-point phonons, permittivity and Born charges with their ground state (8 atoms, 300 k-points, further k-points of its own for the field's response): 18 s on 16 vCPUs (AMD EPYC).", "pydefect, finite-size charge corrections, 7 runs: 2 to 3 s each on 4 vCPUs (AMD EPYC), summing to 19 s.", "Its runs, timed or not, include those on the perfect crystal, and any on an element, but not those behind its hull of competing phases."]}}